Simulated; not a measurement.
{"formula": "Sc2CuAg", "space_group": "P4/mmm", "property": "Bader charges", "method": {"name": "r²SCAN, with Bader's analysis of the density", "program": "our DFT code", "known_error": "In our tests on over 100 crystals, our DFT code's and VASP's mean charges of an element differed by 0.01 e in the median, and by about 0.3 e at most, in perchlorates, where our DFT code's match a calculation with all the electrons."}, "notes": ["A Bader charge is not an oxidation state: in a salt it's usually smaller, and in an alloy it also counts how the atoms share the space.", "Our own script averages the atoms' charges, and gives any maximum of the density on a bond between two like atoms of a non-metal or metalloid to those atoms.", "Electrons between the atoms, as in an electride, count as an atom's unless the density has a maximum there."], "caution": "The crystal's structure or ground state is in some doubt; see the notes after the results.", "values": {"mean_charges_e": {"Sc": 1.52, "Cu": -1.43, "Ag": -1.62}, "mean_basin_volumes_Å3": {"Sc": 11.9, "Cu": 23.6, "Ag": 26.7}}, "structure": {"cell": {"a": 4.71, "c": 3.34}, "sites": [["Sc", "2e", 0, 0.5, 0.5], ["Cu", "1a", 0, 0, 0], ["Ag", "1c", 0.5, 0.5, 0]], "relaxed_in": "r²SCAN", "starting_structure": "a calculated one from the Alexandria database"}, "ground_state": {"method": "r²SCAN", "program": "our DFT code", "energy_above_hull_meV_per_atom": 27, "magnetic_order": "none"}, "notes_on_the_results": {"notes": ["The remaining notes are on the crystal's structure and ground state.", "Another structure of this formula, one from Alexandria in space group P4/mmm too but with its atoms arranged differently, lies 26 meV per atom below the crystal."]}, "run_times": {"this_property": ["Our DFT code, r²SCAN single point with Bader charges (4 atoms, 2,744 k-points): 23 s on 4 vCPUs (Intel Xeon)."]}}